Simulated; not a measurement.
{"formula": "SrLaAgSe2S", "space_group": "Cmcm", "property": "point defect", "of": {"defect": "Sr vacancy"}, "method": {"name": "DD-RSH-CAM supercell at one k-point, with the atoms held where r²SCAN+rVV10 left them after a search in PBEsol, and corrected for its size", "program": "VASP 6.6.1, with our DFT code for the band gap and the permittivities, and pydefect 0.10.1 for the correction"}, "notes": ["Charges from +2 to −2 were calculated, in a supercell of 60 atoms whose images lie 10.8 Å apart. There, at one mean-value k-point, away from Γ, VASP relaxed 27 defect structures with PBEsol, and then, with r²SCAN+rVV10, the best at each charge that the defect held. A relaxation stops, often at its first step in the second functional, once it is predicted to gain under 4 meV more in the first or 8 meV in the second, and that gain is counted. One that runs out of steps may have up to 50 meV left. The size correction (after Kumagai and Oba) uses a static permittivity of 12.6 to 18.0 by axis.", "VASP then ran DD-RSH-CAM on four of the defect's structures and on the perfect cell, with the atoms held. Those are the states that were stable in r²SCAN or might become so, and the hybrid hasn't tested any other charge. The valence-band top is the perfect cell's highest level, moved by r²SCAN's step from its k-point to the true top, and the gap of 2.6 eV is DD-RSH-CAM's by our DFT code. DD-RSH-CAM's share of exact exchange falls from 100% at short range to 16% at long range, which is the inverse of the crystal's electronic permittivity, and is half way between at 0.4 Å.", "The remaining notes are on the crystal's structure and ground state.", "r²SCAN+rVV10 puts Cu's and Ag's filled d levels too high, so such a compound's gap is typically 0.6 to 1.1 eV too narrow, and can close."], "caution": "Some of these results are doubtful; see the notes after them.", "values": {"stable_charges": null, "transition_levels": null}, "structure": {"cell": {"a": 4.251, "b": 13.63, "c": 10.77}, "sites": [["Ag", "4c", 0, 0.4772, 0.25], ["Sr", "4c", 0, 0.7426, 0.25], ["La", "4a", 0, 0, 0], ["Se", "8f", 0, 0.352, 0.065], ["S", "4c", 0, 0.0852, 0.25]], "relaxed_in": "r²SCAN+rVV10", "starting_structure": "a calculated one from the Open Quantum Materials Database"}, "ground_state": {"method": "r²SCAN+rVV10", "program": "our DFT code", "energy_above_hull_meV_per_atom": 26, "magnetic_order": "none"}, "notes_on_the_results": {"notes": ["Its levels in DD-RSH-CAM aren't settled, since at a charge of −1 a carrier has a wide orbital, which in so small a cell gains up to 0.2 eV too much by exchange with itself.", "Counting from the valence-band top, the study from r²SCAN+rVV10's energies, in HSE06's gap of 2.3 eV, has (+2/−1) unsettled at 0.11 eV; (−1/−2) at 0.65 eV. That puts (−1/−2) 1.66 eV below HSE06's conduction-band bottom. That study's energy at a charge of −1 isn't plain r²SCAN's, whose self-interaction tends to spread a carrier. The trapped hole's energy is taken from its orbital, as calculated in the same structure without that carrier. Not all of that study's levels are settled.", "These further numbers aren't settled. By DD-RSH-CAM's own states, at +2, −1 and −2, (+2/−1) lies 0.52 eV above the valence-band top, and (−1/−2) lies 0.67 eV above the valence-band top. The energy of so spread a hole depends on the cell. At its one k-point, the perfect crystal's highest filled level lies 0.17 eV below the valence-band top, and the hole gains up to 0.24 eV by exchange with itself."], "on_the_method": {"known_error": "This sort of defect wasn't checked systematically, but donors' levels deeper than 0.1 eV were 0.4 eV from measured ones on average, and anion vacancies' 0.2 eV."}}, "run_times": {"this_property": ["Our DFT code, r²SCAN DFPT permittivity and Born charges with their ground state (12 atoms, 81 k-points, further k-points of its own for the field's response): 35 s on 16 vCPUs (AMD EPYC).", "Our DFT code, RPA@r²SCAN dielectric matrix at one q-point with its ground state (12 atoms, 3 k-points, 1,302 empty bands, 150 eV screening cutoff): 31 s on 16 vCPUs (AMD EPYC).", "Our DFT code, DD-RSH-CAM single point (12 atoms, 48 k-points): 2.5 min on 16 vCPUs (AMD EPYC).", "Our DFT code, DD-RSH-CAM's screened stand-in single point with band energies (12 atoms, 48 k-points, bands at 2 k-points): 3.0 min on 16 vCPUs (AMD EPYC).", "Our DFT code, r²SCAN single point, 2 runs (12 atoms): 12 s (48 k-points) and 20 s (144 k-points) on 4 vCPUs (AMD EPYC).", "Our DFT code, r²SCAN single point with band energies, 2 runs (12 atoms, 48 k-points): 16 s (bands at 16 k-points) and 19 s (bands at 52 k-points) on 4 vCPUs (AMD EPYC).", "Our DFT code, HSE06 single point with band energies (12 atoms, 48 k-points, bands at 2 k-points): 2.5 min on 16 vCPUs (AMD EPYC).", "Our DFT code, r²SCAN single point with band energies (12 atoms, 96 k-points, bands at 4 k-points): 20 s on 4 vCPUs (AMD EPYC).", "Our DFT code, r²SCAN DFPT Γ-point phonons, permittivity and Born charges with their ground state (12 atoms, 81 k-points, further k-points of its own for the field's response): 72 s on 16 vCPUs (AMD EPYC).", "pydefect, finite-size charge corrections, 30 runs: 2 to 6 s each on 4 vCPUs, summing to 84 s.", "Its runs, timed or not, include those on the perfect crystal, and the semilocal search for the defect's structures."]}}